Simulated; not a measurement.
{"formula": "SrMg2V2O8", "space_group": "I4_1cd", "property": "surface energy and band edges", "of": {"face": "(1 0 0)", "terminations": ["2 O (out of Mg2O4), with V at 0.95 Å beneath it as cut", "O, with Mg2O2 (out of Mg2O4) at 0.28 Å and O at 0.44 Å beneath it as cut"]}, "method": {"name": "r²SCAN on a slab", "program": "dft"}, "notes": ["The cut isn't flat, but goes round some atoms.", "The slab's two sides differ, so its energy and stress are their means, and any pair of numbers is in the order of the terminations.", "The slab is bare and stoichiometric. A learned potential (PET-OMat) chose its cut.", "The remaining notes are on the crystal's structure and ground state.", "In our tests on thirteen oxides of pentavalent V, the gap in r²SCAN was from 13% narrower than the measured one to 30% wider, and more often wider."], "caution": "Some of these results are doubtful; see the notes after them.", "values": {"mean_surface_energy_J_per_m2": null, "ionisation_energy_eV": null, "electron_affinity_eV": null}, "structure": {"cell": {"a": 12.23, "c": 8.446}, "sites": [["Sr", "8a", 0, 0, 0], ["Mg", "16b", 0.1662, 0.1688, 0.2825], ["V", "16b", 0.0807, 0.2604, 0.9129], ["O", "16b", 0.001, 0.1723, 0.3165], ["O", "16b", 0.0024, 0.3538, 0.5032], ["O", "16b", 0.157, 0.1821, 0.043], ["O", "16b", 0.16, 0.3305, 0.7763]], "relaxed_in": "r²SCAN", "starting_structure": "a calculated one from the Materials Cloud three-dimensional crystals database, as copied in the data set Massive Atomic Diversity", "slab": {"atoms": 156, "thickness_A": 18.3, "surface_cell": {"a": 8.45, "b": 12.23, "gamma": 90.0}}}, "ground_state": {"method": "r²SCAN", "program": "dft", "energy_above_hull_meV_per_atom": 0, "magnetic_order": "none"}, "notes_on_the_results": {"notes": ["As cut, the slab has an electric field inside, from a polar cut or from charge that passes between its sides, and it wasn't relaxed. Another termination of this face needn't have one. Such a field tilts a slab's levels, and makes its energy depend on its thickness. So its figures are unreliable, and none is given as a value.", "The cut breaks 11.6 Mg–O (2.03 to 2.14 Å) and 9.7 Sr–O (2.62 to 2.96 Å) bonds per nm², besides 1.9 Sr–O (3.40 Å) contacts, for the two new faces together."], "on_the_method": {"known_error": "None applies, since it gives no value."}}, "run_times": {"this_property": ["The learned potential PET-OMat, first guess at the structure, which DFT may not use (52 atoms): 12 s on 4 vCPUs (Intel Xeon).", "The learned potential PET-OMat, screening and relaxations of candidate slabs, 8 runs: from 8 s (at most 128 atoms) to 13 min (at most 200 atoms, 5 faces) on 16 vCPUs, summing to 39 min.", "r²SCAN single point, 15 runs: from 38 s (104 atoms, 4 k-points, cell with vacuum) to 22 min (156 atoms, 36 k-points, cell with vacuum) on 16 vCPUs (Intel Xeon), summing to 95 min.", "r²SCAN single point (52 atoms, 24 k-points): 63 s on 4 vCPUs (Intel Xeon).", "r²SCAN single point, 2 runs (260 atoms, 24 k-points, cell with vacuum): 14 to 19 min each on 32 vCPUs (Intel Xeon).", "r²SCAN single point, 2 runs (52 atoms): 35 s (3×3×3 k-mesh) and 67 s (36 k-points) on 4 vCPUs (Intel Xeon 6975P-C).", "r²SCAN single point (52 atoms, 42 k-points): 30 s on 16 vCPUs (AMD EPYC).", "r²SCAN relaxation in a fixed cell, 2 runs (4 k-points, cell with vacuum): 1.9 min (104 atoms, 7 steps) and 2.4 min (156 atoms, 5 steps) on 16 vCPUs (Intel Xeon).", "r²SCAN single point with band energies (156 atoms, 9 k-points, bands at 17 k-points, cell with vacuum): 4.9 min on 16 vCPUs (Intel Xeon).", "r²SCAN single point with band energies (52 atoms, 3×3×3 k-mesh, bands at 1 k-point): 69 s on 4 vCPUs (Intel Xeon).", "HSE06 single point with band energies (52 atoms, 3×3×3 k-mesh, bands at 2 k-points): 1.9 min on 32 vCPUs (AMD EPYC).", "HSE06 single point (104 atoms, 4 k-points, cell with vacuum): 4.8 min on 16 vCPUs (Intel Xeon).", "Together these used 58 vCPU-hours.", "These runs were for 6 cuts of its faces together."]}}